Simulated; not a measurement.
{"formula": "Rb2P3", "space_group": "Fmmm", "property": "infrared spectrum", "method": {"name": "r²SCAN+rVV10, from the harmonic vibrations at Γ and the Born charges, with the response to a field in r²SCAN", "program": "dft", "known_error": "In our tests of r²SCAN on 200 measured infrared and Raman lines of 41 crystals, half of the frequencies were within 1.6% and nine in ten within 7%, soft ones worst, but no intensity was compared with a measurement."}, "notes": ["By symmetry, the optical modes are 4Ag + 3B1g + 4B2g + 4B3g, seen in Raman spectra alone; 4B1u + 3B2u + 4B3u, seen in infrared spectra alone; and Au, seen in neither.", "Only a few kinds of bond are examined in naming a mode's motion, so it may also stretch others.", "The lines are at their harmonic, transverse frequencies. Stability away from Γ wasn't calculated. Intensities are areas, averaged over directions and for a mole of the formula as it's written. A relative one has the largest as 100, and is null where symmetry forbids the line. Brackets give the direction of the field that is absorbed. Only the main shares of the kinetic energy are given."], "caution": "Some of these results are doubtful; see the notes after them.", "structure": {"cell": {"a": 8.931, "b": 9.609, "c": 14.53}, "sites": [["Rb", "8f", 0.25, 0.25, 0.25], ["Rb", "8h", 0, 0.22, 0], ["P", "8i", 0, 0, 0.3508], ["P", "16n", 0.2083, 0, 0.4259]], "relaxed_in": "r²SCAN+rVV10", "starting_structure": "a measured one from the Crystallography Open Database"}, "values": {"infrared_active_lines": 11, "strongest_line_cm-1": 138, "its_intensity_km_per_mol": 105, "total_intensity_km_per_mol": 404, "highest_polar_longitudinal_frequency_cm-1": 510, "lines": [{"frequency_cm-1": 37, "symmetry": "B3g", "relative_intensity": null, "raman_active": true, "kinetic_energy": "P 85%", "motion": "bends P₆ groups"}, {"frequency_cm-1": 56, "symmetry": "B3g", "relative_intensity": null, "raman_active": true, "kinetic_energy": "Rb 98%"}, {"frequency_cm-1": 59, "symmetry": "B3u (∥ a)", "relative_intensity": 9, "raman_active": false, "kinetic_energy": "Rb 91%"}, {"frequency_cm-1": 65, "symmetry": "B1g", "relative_intensity": null, "raman_active": true, "kinetic_energy": "Rb 74%, P 26%"}, {"frequency_cm-1": 69, "symmetry": "B2g", "relative_intensity": null, "raman_active": true, "kinetic_energy": "Rb 85%"}, {"frequency_cm-1": 70, "symmetry": "B3g", "relative_intensity": null, "raman_active": true, "kinetic_energy": "Rb 72%, P 28%"}, {"frequency_cm-1": 72, "symmetry": "B2u (∥ b)", "relative_intensity": 3, "raman_active": false, "kinetic_energy": "Rb 95%"}, {"frequency_cm-1": 73, "symmetry": "B1g", "relative_intensity": null, "raman_active": true, "kinetic_energy": "Rb 99%"}, {"frequency_cm-1": 82, "symmetry": "B1u (∥ c)", "relative_intensity": 0, "raman_active": false, "kinetic_energy": "Rb 96%"}, {"frequency_cm-1": 83, "symmetry": "B2g", "relative_intensity": null, "raman_active": true, "kinetic_energy": "P 87%", "motion": "turns P₆ groups"}, {"frequency_cm-1": 97, "symmetry": "Ag", "relative_intensity": null, "raman_active": true, "kinetic_energy": "Rb 99%"}, {"frequency_cm-1": 105, "symmetry": "B1u (∥ c)", "relative_intensity": 85, "raman_active": false, "kinetic_energy": "P 61%, Rb 39%", "motion": "shifts P₆ groups"}, {"frequency_cm-1": 114, "symmetry": "B3u (∥ a)", "relative_intensity": 68, "raman_active": false, "kinetic_energy": "P 56%, Rb 44%", "motion": "shifts P₆ groups"}, {"frequency_cm-1": 126, "symmetry": "B3g", "relative_intensity": null, "raman_active": true, "kinetic_energy": "P 85%", "motion": "turns P₆ groups"}, {"frequency_cm-1": 138, "symmetry": "B2u (∥ b)", "relative_intensity": 100, "raman_active": false, "kinetic_energy": "P 62%, Rb 38%", "motion": "shifts P₆ groups"}, {"frequency_cm-1": 143, "symmetry": "B1g", "relative_intensity": null, "raman_active": true, "kinetic_energy": "P 73%, Rb 27%", "motion": "turns P₆ groups"}, {"frequency_cm-1": 161, "symmetry": "B2u (∥ b)", "relative_intensity": 0, "raman_active": false, "kinetic_energy": "P 98%", "motion": "bends P₆ groups"}, {"frequency_cm-1": 169, "symmetry": "Au", "relative_intensity": null, "raman_active": false, "kinetic_energy": "P 100%", "motion": "bends P₆ groups"}, {"frequency_cm-1": 204, "symmetry": "Ag", "relative_intensity": null, "raman_active": true, "kinetic_energy": "P 99%", "motion": "bends P₆ groups"}, {"frequency_cm-1": 209, "symmetry": "B2g", "relative_intensity": null, "raman_active": true, "kinetic_energy": "P 98%", "motion": "bends P₆ groups"}, {"frequency_cm-1": 356, "symmetry": "Ag", "relative_intensity": null, "raman_active": true, "kinetic_energy": "P 100%", "motion": "stretches P–P symmetrically"}, {"frequency_cm-1": 370, "symmetry": "B1u (∥ c)", "relative_intensity": 0, "raman_active": false, "kinetic_energy": "P 100%", "motion": "bends P₆ groups"}, {"frequency_cm-1": 386, "symmetry": "B3u (∥ a)", "relative_intensity": 69, "raman_active": false, "kinetic_energy": "P 100%", "motion": "stretches P–P"}, {"frequency_cm-1": 391, "symmetry": "B1u (∥ c)", "relative_intensity": 49, "raman_active": false, "kinetic_energy": "P 100%", "motion": "stretches P–P"}, {"frequency_cm-1": 510, "symmetry": "B3u (∥ a)", "relative_intensity": 0, "raman_active": false, "kinetic_energy": "P 100%", "motion": "stretches P–P antisymmetrically"}, {"frequency_cm-1": 517, "symmetry": "B2g", "relative_intensity": null, "raman_active": true, "kinetic_energy": "P 100%", "motion": "stretches P–P"}, {"frequency_cm-1": 521, "symmetry": "Ag", "relative_intensity": null, "raman_active": true, "kinetic_energy": "P 100%", "motion": "stretches P–P"}]}, "ground_state": {"method": "r²SCAN+rVV10", "program": "dft", "energy_above_hull_meV_per_atom": 0, "magnetic_order": "none"}, "notes_on_the_results": {"notes": ["The second strongest line, at 105 cm⁻¹, is 85% as strong as the strongest, so a small error could make them change places.", "The Born charges, as means over directions and each element's atoms, are 1.17 for Rb and −0.78 for P. A line's dipole needn't follow from the mean Born charges, since their principal values run from 0.48 to 1.73 for Rb and from −1.60 to 0.12 for P.", "The remaining notes are on the crystal's structure and ground state.", "At its size, the gap in r²SCAN+rVV10 is typically 20 to 40% too narrow, by our tests, and can be under half the real one."]}, "run_times": {"this_property": ["r²SCAN+rVV10 finite-difference Γ-point phonons with their ground state (10 atoms, 75 k-points): 38 s on 16 vCPUs (AMD EPYC).", "r²SCAN DFPT permittivity and Born charges with their ground state (10 atoms, 75 k-points, further k-points of its own for the field's response): 24 s on 16 vCPUs (AMD EPYC).", "Together these used 17 vCPU-minutes."]}}